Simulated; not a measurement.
{"formula": "Ba2SiSe4", "space_group": "P2_1/m", "property": "point defect", "of": {"defect": "Al on Si's site"}, "method": {"name": "r²SCAN+rVV10 supercell at one k-point, searched from several starting structures in PBEsol, corrected for its size, and set against HSE06's band edges", "program": "VASP 6.6.1, with our DFT code for the band edges and the permittivity, and pydefect 0.10.1 for the correction", "known_error": "Twenty-four acceptors' levels were 0.26 eV from measured ones on average, and mostly too deep, and localised holes were up to 0.8 eV too deep; formation energies were 0.5 eV off for Schottky and Frenkel pairs, nearly all in halides, and a like calculation of neutral oxygen vacancies was 0.8 eV off."}, "notes": ["Charges from +1 to −1 were calculated, in a supercell of 56 atoms whose images lie 11.8 Å apart. There, at one mean-value k-point, away from Γ, VASP relaxed nine defect structures with PBEsol, and then, with r²SCAN+rVV10, the best at each charge that the defect held. A relaxation stops, often at its first step in the second functional, once it is predicted to gain under 4 meV more in the first or 8 meV in the second, and that gain is counted. One that runs out of steps may have up to 50 meV left. The size correction (after Kumagai and Oba) uses a static permittivity of 10.3 to 18.2 by axis.", "The remaining notes are on the crystal's structure and ground state.", "The gap in r²SCAN+rVV10 is typically 20 to 30% too narrow, by our tests."], "caution": "Some of these results are doubtful; see the notes after them.", "structure": {"cell": {"a": 6.878, "b": 7.03, "c": 9.194, "beta": 109.24}, "sites": [["Ba", "2e", 0.2088, 0.25, 0.0415], ["Ba", "2e", 0.2956, 0.25, 0.5813], ["Si", "2e", 0.8007, 0.25, 0.2148], ["Se", "2e", 0.589, 0.25, 0.3595], ["Se", "2e", 0.6444, 0.25, 0.9534], ["Se", "4f", 0.0112, 0.5052, 0.277]], "relaxed_in": "r²SCAN+rVV10", "starting_structure": "a calculated one from the Materials Project"}, "values": {"host_band_gap_eV": 3.25, "stable_charges": [0, -1], "further_charges_may_be_stable": true, "transition_levels": [{"charges": "0/-1", "above_valence_band_eV": 0.95, "below_conduction_band_eV": 2.29, "kind": "hole localised at the defect"}], "formation_energy_with_fermi_level_at_valence_band_top_eV": {"+1": 0.41, "0": 0.31, "-1": 1.27}, "formation_energy_with_fermi_level_in_mid_gap_eV": -0.36, "growth_for_these_energies": {"favours_the_defect": "most", "chemical_potentials_from_elements_at_0_K_eV": {"Al": -2.84, "Si": -2.17}, "in_equilibrium_with": ["solid Ba₂AlSe₄ (structure by analogy)"]}, "unpaired_electrons": {"0": 1, "-1": 0}, "capture_of_a_carrier": {"charge_before": 0, "captures": "electron", "zero_phonon_line_eV": 2.29, "relaxation_energy_eV": 0.53, "mean_phonon_energy_meV": 29, "huang_rhys_factor": 18.3, "classical_barrier_to_nonradiative_capture_eV": 1.45, "emission_peak_if_radiative_eV": 1.76, "emission_width_at_300_K_eV": 0.41}}, "ground_state": {"method": "r²SCAN+rVV10", "program": "our DFT code", "energy_above_hull_meV_per_atom": 0, "magnetic_order": "none"}, "notes_on_the_results": {"notes": ["Aligned by the mean electrostatic potential, HSE06's valence-band top lies 0.31 eV below r²SCAN+rVV10's, and its conduction-band bottom 0.18 eV above r²SCAN+rVV10's, whose gap is 2.76 eV with the supercell's settings. Unless it is said below, a deep level stays put while those edges move, so its depth changes by that edge's shift.", "At the level (0/−1) the hole is localised on a pair of Se that were 3.67 Å apart. Its energy is taken from the orbital that it empties, in the distorted cell with that orbital filled, since r²SCAN would spread it out, and moves with the valence-band top from r²SCAN to HSE06. It isn't known whether the defect can turn positive, since no starting structure put a second hole into the first one's distortion.", "At a charge of −1, it has 4 Se at 2.36 to 2.40 Å, where Si had 4 Se at 2.26 to 2.29 Å. At a charge of 0 the defect has the localised hole. It is shared by two Se, which close from 3.67 to 3.45 Å and hold 34% of its orbital each.", "At a charge of +1 it or the atoms near it can rearrange, but the best such structure that was found misses being stable by 0.10 eV where it comes nearest: it has 4 Se at 2.27 to 2.43 Å, where Si had 4 Se at 2.26 to 2.29 Å, and lies 0.4 Å off the site, and two Se have formed a bond of 2.52 Å.", "At a charge of 0 the defect can capture an electron from the conduction-band bottom, which frees 2.29 eV. The atoms then move, by 3.8 amu^½ Å in mass-weighted distance, and give 0.53 eV to phonons, so the emission peaks at 1.76 eV. Of that relaxation, 0.19 eV is the correction for the cell's size, mostly for the ions' polarisation beyond it. The motion and its forces are only those within the cell. By the forces that set off that motion, the phonons' mean energy is 29 meV, and so the Huang–Rhys factor is 18. That makes the band 0.29 eV wide at half its height in the cold, and 0.41 eV at 300 K. The two states' parabolas cross 1.5 eV up, which is the classical barrier to capture without light. Any error in HSE06's gap passes into these energies. Stiff modes rule the phonons' mean energy, so the Huang–Rhys factor is a lower bound. The electron is taken from its band's edge, though by this method it first traps itself in this crystal, by 0.41 eV, which would lower the zero-phonon line by as much. In our tests in GaN, this method's emission peaks were 0.15 to 0.9 eV too low.", "By this method a hole also traps itself in the perfect crystal, by 0.23 eV, so no more than the rest of its depth binds it to the defect.", "With the Fermi level less than 1.98 eV below the conduction-band bottom its energy is below zero, so it would form until it had pushed the Fermi level back.", "Only the nearest neighbours are listed, so longer bonds may be left out. HSE06 often makes so wide a gap too narrow, by a few tenths of an eV or, in the widest, by over 2 eV, so levels may lie further from one edge or both than is given, and one just inside the true gap may be missed. The edges' error also passes into the formation energies of charged states, and of those with a shallow or localised carrier.", "The remaining notes are on the crystal's structure and ground state.", "Learned potentials relaxed some other structures of this formula and put them higher, and DFT didn't calculate them, so one may still be lower."]}, "run_times": {"this_property": ["Our DFT code, r²SCAN single point, 2 runs (14 atoms): 5 s (24 k-points) and 21 s (96 k-points) on 4 vCPUs.", "Our DFT code, r²SCAN single point with band energies, 4 runs (14 atoms): from 14 s (24 k-points, bands at 11 k-points) to 31 s (24 k-points, bands at 75 k-points) on 4 vCPUs, summing to 90 s.", "Our DFT code, HSE06 single point with band energies (14 atoms, 24 k-points, bands at 1 k-point): 2.8 min on 16 vCPUs (AMD EPYC).", "Our DFT code, r²SCAN DFPT Γ-point phonons, permittivity and Born charges with their ground state (14 atoms, 36 k-points, 96-point k-mesh for the density and further k-points of its own for the field's response): 2.9 min on 16 vCPUs (AMD EPYC).", "pydefect, finite-size charge corrections, 14 runs: 2 to 3 s each on 4 vCPUs (AMD EPYC), summing to 34 s.", "Its runs, timed or not, include those on the perfect crystal, and any on an element, but not those behind its hull of competing phases."]}}